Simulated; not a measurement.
{"formula": "Ba12Au6Al", "space_group": "Im-3", "property": "Bader charges", "method": {"name": "r²SCAN, with Bader's analysis of the density", "program": "our DFT code", "known_error": "In our tests on over 100 crystals, our DFT code's and VASP's mean charges of an element differed by 0.01 e in the median, and by about 0.3 e at most, in perchlorates, where our DFT code's match a calculation with all the electrons."}, "notes": ["A Bader charge is not an oxidation state: in a salt it's usually smaller, and in an alloy it also counts how the atoms share the space.", "Our own script averages the atoms' charges, and gives any maximum of the density on a bond between two like atoms of a non-metal or metalloid to those atoms.", "Electrons between the atoms, as in an electride, count as an atom's unless the density has a maximum there.", "The values leave out spin–orbit coupling."], "caution": "The crystal's structure or ground state is in some doubt; see the notes after the results.", "values": {"mean_charges_e": {"Ba": 0.94, "Au": -1.39, "Al": -2.19}, "mean_basin_volumes_Å3": {"Ba": 37.1, "Au": 40.4, "Al": 68.1}, "electrons_outside_the_atoms_per_formula_unit": 0.76}, "structure": {"cell": {"a": 11.568}, "sites": [["Ba", "24g", 0, 0.1774, 0.3016], ["Au", "12e", 0.1263, 0, 0.5], ["Al", "2a", 0, 0, 0]], "relaxed_in": "r²SCAN", "starting_structure": "a calculated one from the Alexandria database"}, "ground_state": {"method": "r²SCAN", "program": "our DFT code", "energy_above_hull_meV_per_atom": 54, "magnetic_order": "none", "kind_of_order_is_decided_in_this_method": false}, "notes_on_the_results": {"notes": ["The density has maxima away from the nuclei, whose 0.76 electrons per formula unit belong to no atom.", "The basins leave out 2% of the cell, where the density is under 0.001 electrons per bohr³ or belongs to no atom.", "The remaining notes are on the crystal's structure and ground state.", "A rougher run with a net moment of 2 μB held in the primitive cell lay 6.5 meV per atom lower, so a state with moments probably lies lower."]}, "run_times": {"this_property": ["Our DFT code, r²SCAN single point with Bader charges (19 atoms, 5×5×5 k-mesh): 26 s on 16 vCPUs (Intel Xeon)."]}}